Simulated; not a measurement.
{"formula": "WF5", "space_group": "C2/c", "property": "band gap", "method": {"name": "HSE06, without phonons or spin–orbit coupling", "program": "dft", "known_error": "In our one test on a magnet of a 4d or 5d metal HSE06's gap was about 2 eV wider than the measured one, and in 44 magnetic insulators of 3d metals it missed by 0.7 eV on average."}, "notes": ["Those differ slightly, which adds to the error of any difference between the runs, and can by itself fail a check.", "The least direct gap is taken within one spin.", "HSE06's band edges were sought on its k-mesh, at points where the ground state's bands lie at or near their edges, and where its own levels pointed to a narrower gap. So a place that symmetry doesn't fix is usually taken from those bands, and is only rough.", "Spin–orbit coupling, which is left out, may change this gap.", "An atomic sphere holds only a third to three quarters of a 4d or 5d ion's spin.", "Coordinates of k are in the reciprocal axes of the conventional cell.", "The remaining notes are on the crystal's structure and ground state.", "The magnetic orders were compared without spin–orbit coupling, which is strong on W, and can change which is lowest.", "r²SCAN+U+rVV10 can choose the wrong magnetic order, or give one to a crystal that really has none.", "A U can give moments to a compound with one d electron that really has none, as it does the metal SrVO₃, and VO₂, whose ions really pair."], "caution": "The crystal's structure or ground state is in some doubt; see the notes after the results.", "values": {"band_gap_eV": 1.69, "gap_type": "indirect", "valence_top_at": "near k = (0.52, 0, 0.19)", "conduction_bottom_at": "Γ", "least_direct_gap_eV": 1.76, "least_direct_gap_at": "zone-boundary point k = (0.5, 0.5, −0.5)", "band_gap_with_spin_orbit_eV": null, "sizes_of_the_largest_moments_within_atomic_spheres_μB": {"W": 0.42}}, "structure": {"cell": {"a": 5.239, "b": 9.047, "c": 7.238, "beta": 107.24}, "sites": [["W", "4c", 0.25, 0.25, 0], ["F", "4e", 0, 0.6734, 0.25], ["F", "8f", 0.0372, 0.1548, 0.4503], ["F", "8f", 0.178, 0.4076, 0.1415]], "relaxed_in": "r²SCAN+U+rVV10 (U = 3 eV on W)", "starting_structure": "a calculated one from the Materials Project"}, "ground_state": {"method": "r²SCAN+U+rVV10", "program": "dft", "energy_above_hull_meV_per_atom": 66, "band_gap_eV": 1.74, "band_gap_with_spin_orbit_eV": 1.74, "magnetic_order": "ferromagnetic", "kind_of_order_is_decided_in_this_method": false}, "notes_on_the_results": {"notes": ["Both edges belong to the majority spin.", "HSE06 with spin–orbit coupling isn't set up here for magnets. The change that the coupling makes in r²SCAN+U+rVV10 would leave a gap of 1.69 eV, but what it does to this partly filled shell there needn't hold in HSE06.", "The remaining notes are on the crystal's structure and ground state.", "The crystal's relaxation began in space group P2_1/c with 24 atoms in the primitive cell, and ended within 0.03 Å of the higher symmetry of space group C2/c.", "Another structure of this formula, one built by analogy with a form of MoF₅, in space group C2/m, lies 62 meV per atom below the crystal.", "The magnetic order is undecided, since the lowest states are too close to rank with confidence.", "The gap in r²SCAN+U+rVV10 may be too narrow, but a U on Mo or W can also open a gap in a crystal that is really a metal."]}, "run_times": {"this_property": ["HSE06 single point with band energies (12 atoms, 45 k-points, bands at 7 k-points, spin-polarised): 46 s on 16 vCPUs (AMD EPYC).", "PBEsol+U single point, 2 runs (12 atoms, 18 k-points, spin-polarised): 8 to 9 s each on 4 vCPUs (AMD EPYC).", "PBEsol+U search for the lowest filling of the orbitals (12 atoms, 18 k-points, spin-polarised, light settings): 62 s on 4 vCPUs (AMD EPYC).", "HSE06 single point with band energies (12 atoms, 45 k-points, bands at 7 k-points, spin-polarised): 2.8 min on 16 vCPUs (AMD EPYC).", "Together these used 62 vCPU-minutes."]}}